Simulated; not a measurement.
{"formula": "Fr2SnAt2Cl2", "space_group": "I4/mmm", "property": "refractive index and optical absorption", "method": {"name": "r²SCAN+rVV10 by independent particles, moved to HSE06's gap, without excitons, local fields, phonons or spin–orbit coupling", "program": "dft", "known_error": "In our tests on 54 crystals with direct gaps over 1.2 eV, it missed the refractive index measured below the gap by 3% on average, while Abbe numbers were about a quarter too high, and absorption near the edge was often only half the measured."}, "notes": ["If p, d or f levels of At form a band edge, spin–orbit coupling mixes them, which can shrink the spread between polarisations.", "The onsets share the error of HSE06's gap. We have no test against measurement on compounds of Po or At, and in our tests on 56 of Tl, Pb or Bi, HSE06 without spin–orbit coupling missed the measured gap by 0.5 eV on average, and was usually too wide.", "Coordinates of k are in the reciprocal axes of the conventional cell.", "The remaining notes are on the crystal's structure and ground state.", "Nearly all the compounds of At and Fr from which the hull is built are copies of like elements' compounds, so a missing competing phase is likelier than usual.", "Spin–orbit coupling, left out unless a result names it, is strong in At. In our r²SCAN tests it raised four astatides' formation energies by 0.2 eV per At atom, lowered KAtF₄'s by as much, and narrowed the astatides' gaps by up to 0.9 eV.", "The gap in r²SCAN+rVV10 is typically 20 to 30% too narrow, by our tests.", "With spin–orbit coupling a gap in r²SCAN+rVV10 is usually too narrow, so it needn't be nearer the real one than the gap without."], "caution": "Some of these results are doubtful; see the notes after them.", "structure": {"cell": {"a": 5.63, "c": 19.291}, "sites": [["Fr", "4e", 0, 0, 0.3742], ["Sn", "2a", 0, 0, 0], ["At", "4e", 0, 0, 0.1682], ["Cl", "4c", 0, 0.5, 0]], "relaxed_in": "r²SCAN+rVV10", "starting_structure": "a guess, made by putting other elements into another crystal's structure, with its cell estimated from like compounds, by learned potentials and a fit to DFT's volumes"}, "values": {"refractive_index_at_long_wavelengths": 2.14, "electronic_permittivity": 4.57, "refractive_index_at_589_nm": 2.57, "refractive_index_at_589_nm_by_polarisation": {"across c": 2.62, "along c": 2.45}, "birefringence_at_long_wavelengths": 0.155, "birefringence_at_589_nm": 0.174, "abbe_number": null, "onset_of_direct_absorption_at_1_per_μm_eV": 2.06, "onset_above_band_gap_eV": 0.0, "onset_of_direct_absorption_at_10_per_μm_eV": 3.07, "direct_absorption_at_589_nm_per_μm": 3.4, "efficiency_of_an_ideal_solar_cell_0.5_μm_thick_by_direct_absorption_percent": 21.4}, "ground_state": {"method": "r²SCAN+rVV10", "program": "dft", "energy_above_hull_meV_per_atom": 0, "magnetic_order": "none"}, "notes_on_the_results": {"notes": ["Every transition is moved up by 0.38 eV, which makes the least direct gap 2.05 eV, as in HSE06. That is also its band gap.", "The transition across r²SCAN+rVV10's least direct gap, at the zone-boundary point k = (0.5, 0.5, 0), is allowed: its Kane energy 2|p|²/m is 2.38 eV, as a mean over polarisations (3.6 across c and 0.00 along c). Another strong transition lies only 0.12 eV higher, and isn't counted.", "Some polarisation reaches 1 per μm at 2.05 eV, and at 3.01 eV all of them do, a spread of 0.96 eV. By axis, it is first reached at 2.05 eV across c and 3.01 eV along c.", "Up to 9 eV, the mean ε₂, smoothed by 0.1 eV, has peaks of 1.4 at 2.3 eV, 6.6 at 4.1 eV, 3.1 at 5.2 eV and 4.9 at 6.8 eV.", "Light of 589 nm lies above the direct gap, so the index there is the real part of a complex one, which we haven't tested and which can change fast with the wavelength. The mean index doesn't rise from 656 nm to 486, where it is 2.35 and 2.33, so it has no Abbe number.", "Sunlight (AM1.5G) offers 13.4 mA/cm² above the band gap of 2.05 eV, of which a film 500 nm thick on a mirror, with no reflection at its front, absorbs 13.2. With only the radiative loss of a perfect absorber with that gap, a film's efficiency would be 21.4%.", "Spin–orbit coupling, which is left out, narrows the least direct gap by 0.35 eV, and may move the onsets by as much. The absorption at 589 nm could then be much stronger. A solar cell's efficiency could be far from this one."]}, "run_times": {"this_property": ["HSE06 single point with band energies (7 atoms, 32 k-points, bands at 1 k-point): 30 s on 16 vCPUs (Intel Xeon).", "r²SCAN+rVV10 single point with independent-particle optics, 2 runs (7 atoms, 75 k-points): 39 s (1 k-point for the optics, 17 empty bands) and 2.7 min (51 empty bands, k·p interpolation between the k-points) on 4 vCPUs (Intel Xeon).", "Together these used 21 vCPU-minutes."]}}